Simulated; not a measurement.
{"material": "amorphous In₅₃Sn₃₃Ga₁₄ oxide", "family": "amorphous oxide semiconductors", "design": {"base": "In", "second": "Sn", "second_percent": 33, "third": "Ga", "third_percent": 14, "fourth": null, "fourth_percent": 0}, "nominal_atomic_percent": {"Ga": 5.25, "In": 19.89, "O": 62.48, "Sn": 12.38}, "method": "One cell of this glass, which learned potentials quenched from the melt and DFT then relaxed. One cell's values scatter about the glass's. Springs kept the hot anions from pairing. So fast a quench leaves more disorder than a real glass has, and the composition may really crystallise or unmix. VASP then calculated the cells in r²SCAN+rVV10 at one k-point, without spin. A cell counts as relaxed if no force is over 0.15 eV/Å. A learned potential proposes how the ions follow a strain or a field, and directions in which it slides are pinned. That can leave one cell's modulus a fifth too high. The moduli are Voigt's averages, an upper bound. Neighbours are counted within 1.32 times the cation's usual distance to its three nearest anions, and their means are over the cations. The mean bond length averages each kind of bond's median. The formation energy is from the elements' crystals and molecules, whose runs had their own cutoff and k-meshes, with no correction. The electrons' responses are plain r²SCAN's. The spectrum is of independent electrons on a finer mesh, with the empty bands raised by HSE06's shift. Tauc's line is fitted where α is 30,000 to 200,000 per cm, and no gap is given where it ends well below the cells' lowest transitions. The index is at 633 nm, from ε∞ in a finite field, with that spectrum's dispersion.", "check_against_measurements": {"summary": "Against measurements on dense films and bulk glasses of oxides and oxynitrides, this method's mean error, and its root-mean-square error in a change, were: density 1% low and 5% (45 cases); Young's modulus 18% low and 21% (29 cases); index 1% high and 3% (34 cases); dielectric constant κ 3% low and 37% (76 cases); Tauc gap 13% low and 23% (31 cases, and 1 with no value). Over amorphous materials of all sorts, they were 1% high and 2% for 50 bond lengths, and 1% high and 13% for 53 coordination numbers. No formation energy or thermal conductivity was compared.", "properties": {"density": {"bar": "met", "least_change_taken_as_resolved": "12%"}, "Young's modulus": {"bar": "missed, with an error in a change of 21% (23% among films), against a bar of 11% and 64% for predicting no change", "least_change_taken_as_resolved": "26%"}, "refractive index": {"bar": "missed, with an error in a change of 4.1% among films, against a bar of 3.5% and 19% for predicting no change", "least_change_taken_as_resolved": "7%"}, "dielectric constant κ": {"bar": "missed, with an error in a change of 37% (45% among films), against a bar of 15% and 90% for predicting no change", "least_change_taken_as_resolved": "57%"}, "mean bond length": {"bar": "missed, with an error in a change of 2.7% among films, against a bar of 2% and 22% for predicting no change", "least_change_taken_as_resolved": "4%"}, "mean coordination number": {"bar": "missed, with an error in a change of 13% (15% among films), against a bar of 10% and 69% for predicting no change", "least_change_taken_as_resolved": "17%"}}}, "atoms_in_the_cell": {"Ga": 5, "In": 19, "O": 60, "Sn": 12}, "density_g_per_cm3": 6.315, "youngs_modulus_gpa": 93.415, "mean_coordination": 5.361, "mean_bond_length_angstrom": 2.079, "formation_energy_ev_per_atom": -1.777, "bulk_modulus_gpa": 110.751, "shear_modulus_gpa": 34.358, "failures": [], "structure_from_the_learned_potential": {"cubic_cell_side_angstrom": 10.907, "positions_angstrom": {"Ga": [[3.268, 5.71, 2.765], [2.447, 2.446, 1.814], [10.83, 4.733, 9.613], [0.087, 1.508, 7.521], [0.175, 9.187, 3.21]], "In": [[4.873, 2.87, 6.665], [5.893, 9.975, 7.14], [3.097, 8.717, 1.496], [0.58, 4.693, 2.108], [5.564, 2.759, 2.505], [8.346, 10.52, 9.808], [3.642, 5.179, 10.727], [2.15, 3.571, 5.232], [2.388, 5.921, 7.887], [8.454, 3.934, 3.364], [3.308, 8.292, 4.972], [0.105, 6.657, 4.866], [8.155, 7.553, 1.66], [0.719, 0.135, 0.393], [8.465, 7.227, 8.452], [10.247, 4.283, 6.588], [7.918, 1.312, 5.747], [7.891, 8.196, 4.677], [2.24, 2.531, 9.11]], "O": [[3.301, 9.751, 3.272], [2.623, 10.061, 10.77], [1.169, 5.315, 6.268], [1.865, 4.603, 9.562], [0.921, 8.474, 1.53], [2.92, 3.447, 7.28], [4.256, 5.881, 8.907], [4.994, 3.672, 0.454], [0.395, 0.042, 2.462], [7.443, 5.847, 2.859], [4.026, 1.42, 9.416], [8.453, 3.242, 6.802], [6.344, 10.682, 9.095], [6.64, 3.541, 4.295], [9.453, 0.631, 7.224], [1.326, 2.633, 3.354], [8.016, 9.74, 0.825], [2.519, 4.252, 1.452], [9.067, 4.179, 10.138], [0.891, 9.27, 6.981], [5.034, 4.881, 6.101], [9.924, 4.884, 4.558], [8.997, 1.916, 4.109], [1.327, 8.177, 4.292], [9.038, 7.41, 10.661], [1.661, 5.418, 3.702], [10.047, 5.733, 8.232], [7.177, 5.662, 8.254], [5.675, 0.77, 0.552], [8.994, 9.179, 8.386], [3.646, 2.021, 5.125], [9.748, 0.926, 10.734], [6.102, 0.597, 3.378], [1.373, 0.686, 8.521], [4.449, 4.383, 3.252], [0.126, 9.561, 9.972], [6.413, 8.101, 7.945], [6.593, 6.845, 5.535], [7.444, 2.827, 1.69], [3.849, 1.514, 2.413], [4.503, 9.908, 5.577], [9.613, 7.945, 3.226], [10.449, 10.338, 4.739], [1.581, 2.011, 0.264], [9.482, 7.672, 6.053], [3.818, 9.604, 8.412], [0.148, 5.73, 0.351], [3.293, 6.696, 1.186], [6.809, 8.607, 2.94], [0.455, 2.26, 5.817], [3.592, 7.212, 6.717], [5.826, 3.399, 8.483], [5.048, 9.153, 0.732], [6.043, 1.162, 6.478], [7.639, 2.088, 9.768], [0.044, 3.141, 8.394], [7.828, 9.967, 5.845], [9.993, 3.364, 1.927], [1.594, 7.485, 9.283], [4.309, 6.885, 3.788]], "Sn": [[1.819, 9.506, 8.689], [8.909, 2.582, 0.441], [0.16, 7.682, 10.745], [5.443, 6.469, 7.344], [5.829, 5.492, 4.268], [10.854, 1.287, 4.019], [7.794, 3.817, 8.554], [6.392, 10.232, 1.84], [5.657, 2.284, 10.136], [9.862, 9.617, 6.603], [4.563, 10.404, 10.086], [4.233, 0.393, 4.15]]}}, "structure_relaxed_by_dft": {"cubic_cell_side_angstrom": 10.893, "positions_angstrom": {"Ga": [[3.265, 5.705, 2.765], [2.439, 2.449, 1.809], [10.818, 4.729, 9.602], [0.084, 1.498, 7.511], [0.17, 9.183, 3.197]], "In": [[4.85, 2.854, 6.683], [5.893, 9.966, 7.133], [3.093, 8.707, 1.49], [0.569, 4.704, 2.112], [5.549, 2.747, 2.501], [8.348, 10.484, 9.802], [3.631, 5.177, 10.714], [2.165, 3.585, 5.213], [2.39, 5.901, 7.871], [8.441, 3.931, 3.344], [3.3, 8.282, 4.968], [0.104, 6.653, 4.862], [8.138, 7.536, 1.655], [0.729, 0.137, 0.382], [8.468, 7.212, 8.406], [10.235, 4.266, 6.572], [7.891, 1.316, 5.714], [7.871, 8.177, 4.677], [2.239, 2.529, 9.1]], "O": [[3.283, 9.743, 3.265], [2.632, 10.056, 10.758], [1.166, 5.308, 6.253], [1.865, 4.602, 9.556], [0.915, 8.47, 1.513], [2.904, 3.459, 7.281], [4.257, 5.895, 8.909], [4.979, 3.668, 0.472], [0.394, 0.058, 2.449], [7.418, 5.824, 2.843], [4.029, 1.422, 9.402], [8.433, 3.236, 6.785], [6.349, 10.652, 9.098], [6.635, 3.519, 4.294], [9.424, 0.638, 7.207], [1.327, 2.642, 3.352], [8.016, 9.731, 0.845], [2.509, 4.262, 1.449], [9.052, 4.172, 10.123], [0.896, 9.257, 6.952], [5.018, 4.861, 6.106], [9.903, 4.882, 4.544], [8.989, 1.924, 4.091], [1.327, 8.17, 4.277], [9.015, 7.413, 10.633], [1.653, 5.43, 3.699], [10.056, 5.736, 8.209], [7.17, 5.647, 8.258], [5.664, 0.772, 0.572], [8.992, 9.165, 8.366], [3.62, 2.0, 5.142], [9.74, 0.914, 10.724], [6.098, 0.6, 3.394], [1.389, 0.676, 8.5], [4.407, 4.345, 3.293], [0.129, 9.554, 9.943], [6.422, 8.093, 7.916], [6.607, 6.802, 5.539], [7.428, 2.831, 1.673], [3.836, 1.504, 2.418], [4.504, 9.894, 5.571], [9.593, 7.935, 3.219], [10.453, 10.336, 4.733], [1.583, 2.015, 0.247], [9.47, 7.658, 6.051], [3.825, 9.589, 8.394], [0.145, 5.733, 0.355], [3.31, 6.696, 1.184], [6.787, 8.584, 2.943], [0.46, 2.267, 5.807], [3.588, 7.201, 6.708], [5.807, 3.403, 8.491], [5.051, 9.135, 0.731], [6.039, 1.168, 6.502], [7.628, 2.077, 9.754], [0.038, 3.132, 8.395], [7.811, 9.96, 5.818], [9.989, 3.35, 1.916], [1.595, 7.474, 9.263], [4.319, 6.876, 3.79]], "Sn": [[1.826, 9.487, 8.663], [8.903, 2.572, 0.434], [0.15, 7.678, 10.714], [5.441, 6.457, 7.342], [5.815, 5.462, 4.278], [10.847, 1.298, 4.009], [7.777, 3.8, 8.538], [6.383, 10.213, 1.852], [5.651, 2.284, 10.14], [9.847, 9.611, 6.586], [4.565, 10.39, 10.072], [4.215, 0.391, 4.15]]}}, "run_times": ["melt and quench on the learned potential PET-MAD-S 1.6 (with VASP's single points, to correct its pressure), 6 runs (96 to 104 atoms): 3,255 to 8,812 s each on 16 vCPUs (AMD EPYC).", "r²SCAN+rVV10 relaxation in VASP, 6 runs (96 to 104 atoms): 1,119 to 6,099 s each on 16 vCPUs (AMD EPYC, Intel Xeon).", "r²SCAN response to a field in VASP, 4 runs (96 to 104 atoms): 1,457 to 5,058 s each on 16 vCPUs (AMD EPYC, Intel Xeon).", "r²SCAN+rVV10 force constants in VASP, 4 runs (96 to 104 atoms): 1,446 to 2,026 s each on 16 vCPUs (AMD EPYC, Intel Xeon).", "r²SCAN+rVV10 elastic constants in VASP, 6 runs (96 to 104 atoms): 2,475 to 3,928 s each on 16 vCPUs (AMD EPYC, Intel Xeon).", "HSE06 levels in VASP, 4 runs (96 to 104 atoms): 181 to 404 s each on 16 vCPUs (AMD EPYC, Intel Xeon).", "r²SCAN optical spectrum in VASP, 4 runs (96 to 104 atoms): 1,338 to 2,959 s each on 16 vCPUs (AMD EPYC, Intel Xeon)."]}